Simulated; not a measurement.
{"formula": "AgVOF4", "space_group": "P2_1/c", "property": "spin–orbit splittings at the band edges", "method": {"name": "r²SCAN with spin–orbit coupling", "program": "dft", "known_error": "In our tests on 11 semiconductors with no atom heavier than tellurium, r²SCAN's split-off energies were typically 5% under the measured ones (in Carrier and Wei, arXiv:cond-mat/0403409), while its gaps are usually too narrow, and its spin splittings have had only one test against measurement (Sakano et al., arXiv:1205.3005)."}, "notes": ["The bands, and so the gap, were made self-consistent with spin–orbit coupling, with no atom moved.", "The crystal has an inversion, which with time reversal keeps every level twofold, so no band's spins are split.", "Coordinates of k are in the reciprocal axes of the conventional cell.", "The remaining notes are on the crystal's structure and ground state.", "r²SCAN puts Cu's and Ag's filled d levels too high, so such a compound's gap is typically 1 to 2 eV too narrow, and can close."], "caution": "The crystal's structure or ground state is in some doubt; see the notes after the results.", "structure": {"cell": {"a": 5.44, "b": 4.913, "c": 13.816, "beta": 98.56}, "sites": [["Ag", "4e", 0.1741, -0.0319, 0.4158], ["V", "4e", 0.3414, -0.0022, 0.1419], ["O", "4e", 0.1695, 0.7041, 0.5712], ["F", "4e", 0.1164, 0.212, 0.1877], ["F", "4e", 0.3893, 0.2223, 0.5598], ["F", "4e", 0.3505, 0.1099, 0.8716], ["F", "4e", 0.3811, 0.6754, 0.7592]], "relaxed_in": "r²SCAN", "starting_structure": "a calculated one from the Materials Project"}, "values": {"r²SCAN_gap_without_the_coupling_eV": 1.81, "r²SCAN_gap_with_the_coupling_eV": 1.74, "valence_top_at": "zone-boundary point k = (0.5, 0, 0)", "conduction_bottom_at": "near k = (0.42, 0.4, 0.19)", "valence_spin_splitting_meV": 0, "valence_spin_splitting_coefficient_α_eV_Å": 0, "conduction_spin_splitting_meV": 0, "conduction_spin_splitting_coefficient_α_eV_Å": 0}, "ground_state": {"method": "r²SCAN", "program": "dft", "energy_above_hull_meV_per_atom": 0, "magnetic_order": "none"}, "notes_on_the_results": {"notes": ["Without the coupling, neither edge is a threefold level that lies clear of the other bands, so no split-off energy is given.", "The remaining notes are on the crystal's structure and ground state.", "The crystal's relaxation moved far from the starting structure."]}, "run_times": {"this_property": ["r²SCAN+SOC single point with band energies (28 atoms, 32 k-points, with a search for the band edges over many further k-points): 20 min on 16 vCPUs (AMD EPYC)."]}}